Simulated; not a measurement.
{"formula": "CuInHfSe4", "space_group": "Imma", "property": "band gap", "method": {"name": "HSE06, without phonons or spin–orbit coupling, but for the values that name the coupling", "program": "dft", "known_error": "In our tests on nine compounds of Cu with an early transition metal, HSE06 was usually too wide, by 0.3 eV on average, and in two such oxides of Ag it was within 0.25."}, "notes": ["The change that spin–orbit coupling makes to the gap is from HSE06 made self-consistent with it."], "structure": {"cell": {"a": 7.647, "b": 7.762, "c": 11.225}, "sites": [["Cu", "4e", 0, 0.25, 0.6196], ["In", "4a", 0, 0, 0], ["Hf", "4c", 0.25, 0.25, 0.25], ["Se", "8h", 0, 0.0081, 0.2543], ["Se", "8i", 0.2476, 0.25, 0.0094]], "relaxed_in": "r²SCAN", "starting_structure": "a calculated one from the Alexandria database"}, "values": {"band_gap_eV": 0.89, "gap_type": "direct", "valence_top_at": "Γ", "conduction_bottom_at": "Γ", "least_direct_gap_eV": 0.89, "band_gap_with_spin_orbit_eV": 0.78, "least_direct_gap_with_spin_orbit_eV": 0.78}, "ground_state": {"method": "r²SCAN", "program": "dft", "energy_above_hull_meV_per_atom": 58, "band_gap_eV": 0.33, "band_gap_with_spin_orbit_eV": 0.27, "magnetic_order": "none"}, "notes_on_the_results": {"notes": ["The coupling changes the ground state's gap by at most a third, and on average narrows its direct gaps by under a third of the least one, so the bands are taken not to be inverted by it."]}, "run_times": {"this_property": ["HSE06 single point with band energies, 3 runs (14 atoms): from 17 s (16 k-points, bands at 2 k-points) to 55 s (48 k-points, bands at 2 k-points) on 16 vCPUs (AMD EPYC), summing to 1.8 min.", "HSE06 single point, 3 runs (14 atoms): from 15 s (16 k-points) to 36 s (48 k-points) on 16 vCPUs (AMD EPYC), summing to 84 s.", "HSE06+SOC single point (14 atoms, 45 k-points): 3.1 min on 32 vCPUs (AMD EPYC).", "HSE06+SOC single point with band energies (14 atoms, 45 k-points, bands at 4 k-points): 4.8 min on 32 vCPUs (AMD EPYC).", "Together these used 5.1 vCPU-hours."]}}